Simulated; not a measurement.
{"what": "The passage of one Ta atom through monolayer 1T-ZrS₂ with two S vacancies, one in each face and as close as they can be.", "series": ["Metals through monolayer 1T-ZrS₂ with two S vacancies, one in each face and as close as they can be (the metal changes)", "Ta through openings in monolayer 1T-ZrS₂ (the opening changes)", "Ta through sheets with two chalcogen vacancies, one in each face and as close as they can be (the sheet changes)"], "method": "Plane-wave PAW DFT in our DFT code, with a smooth cutoff about 330 eV, Gaussian smearing of 0.01 eV, a dipole correction and a search for lower electronic states at each minimum and top. Structures, and every value that names no other method, are from r²SCAN+rVV10 on Γ alone, at its own lattice constant. The values of HSE06+rVV10, rev-vdW-DF2, RPBE are single points at those structures, and not their own minima or saddles. HSE06's rVV10 has our DFT code's own fitted damping. RPBE has no dispersion. Each value under energies includes the change that r²SCAN+rVV10 gave on a Γ-centred 3×3 k-mesh. The periodic cell is neutral, with one guest, and the sheet free-standing, with no substrate, metal film or field. Energies are static, with no zero-point or thermal terms, and with collinear spin and no spin–orbit coupling.", "search": "The learned potential PET-MAD-S 1.6 proposed the structures: it dropped the atom on up to ten spots of each face (or of one, where they're alike) and put it at 16 random places in the sheet, all within 3.4 Å of the defect's middle, and relaxed 14 ways through, of which 3 had their minima relaxed in DFT. The minima and tops given here were then relaxed in r²SCAN+rVV10, with every atom free and the cell fixed, the tops by a climbing elastic band. The atom was also dropped into the widest channel in r²SCAN+rVV10 itself. The path is the lowest over all those hops, which may be joined through copies by symmetry. Hops that looked far lower than the highest weren't climbed. No path was tried on which the atom stays behind in place of one of the sheet's, so a lower route may exist. Bands were split at their relaxed dips, which then count as stops.", "lab_check": "The barriers are unchecked, as we found no measured one for a metal's passage through a known opening. Against related measurements, mostly on supported sheets or bulk crystals, r²SCAN+rVV10 missed two of our marks. Taking a top under the free atom's energy plus 0.3 eV as passable, it gave 4 of 5 reported outcomes (3 of them inferred with DFT's help), but not the only one that was blocked, Au at bilayer silica. For K on graphene it gave a binding 46% (0.46 eV) stronger, and a height just over 7% lower, than those on graphite, against marks of 25% and 7%. It met our marks on 6 bond lengths in graphene's holes (1.2% off on average; 4 are EXAFS fits of N-doped carbon powders) and on adatoms' sites and magnetism (5 of 6 right, but not Co's site).", "known_errors": "The search can miss a lower path or minimum. A second one, with other random starts and twice the effort, moved 5 of 58 random cases' barriers by over 0.1 eV: one down by 0.4 eV (53%), and four up by 8 to 14%. Another learned potential led DFT to a barrier over 0.1 eV lower in 2 of 27 (by 4 to 5%), and to such a deeper minimum in 1 of 28 (by 7% of its binding). Cells about twice as large moved 10 barriers by 0.05 eV on average (1.5% of their mean, but 45% of the smallest), and their binding energies by up to 7%, though the cases that depend most on the k-mesh weren't among them. In 4 cases VASP, on the same structures, differed by up to 0.02 eV in the barrier (at most 8%) and up to 0.13 eV in the binding energy (29% of that one).", "definitions": "A minimum counts if the guest has pulled none of the sheet's atoms from its place and lies within 4.2 Å of the defect's axis, or else only where no other was found. A landing is the lowest such one that an atom dropped from that side relaxed into, which can lie within the sheet, or at which the proposed paths stopped at over 1.9 Å from the middle on that side, if the way from there has the same top. A barrier is the path's top over that landing, so it leaves out the energy to get away again afterwards. The binding energy is the free atom's and the empty sheet's, less that of the deepest minimum that counts, which needn't lie on the path. A height is over the sheet's middle plane, as that lies about the atom. The solid metal is bcc Ta. A stop at which one of the sheet's atoms has crossed to the other face is no landing.", "empty_sheet": {"cell": "Zr16S30", "unstrained_lattice_constant_A": 3.678, "faces_are_alike": true, "widest_straight_channel_radius_to_the_nuclei_A": 2.24, "cell_moment_muB": {"r²SCAN+rVV10": 2.0, "HSE06+rVV10": 2.0, "rev-vdW-DF2": 2.0, "RPBE": 2.0}, "about_the_moments": "On the finer k-mesh r²SCAN+rVV10 gives the cell 2.22 μB, so these moments, and the splitting of any levels, come partly from the coarser one.", "highest_filled_and_lowest_empty_level_from_the_upper_vacuum_eV": {"r²SCAN+rVV10": [-5.22, -5.12], "HSE06+rVV10": [-5.25, -4.98]}, "about": "This is the lowest form that was found from starts near the plain cut. One whose atoms have hopped to other sites could be lower.", "largest_move_as_the_opening_relaxed_A": 0.41}, "free_atom_moment_muB": {"r²SCAN+rVV10": 3.0, "HSE06+rVV10": 3.0, "rev-vdW-DF2": 3.0, "RPBE": 3.0}, "outcome": "A trap lies on the path, out of which the atom has to climb about 1.6 eV in r²SCAN+rVV10, more than the barrier from above.", "energies": {"barrier_from_above_eV": {"r²SCAN+rVV10": 1.09, "HSE06+rVV10": 1.05, "rev-vdW-DF2": 1.01, "RPBE": 1.04}, "top_over_the_free_atom_eV": {"r²SCAN+rVV10": -4.88, "HSE06+rVV10": -4.96, "rev-vdW-DF2": -5.08, "RPBE": -4.34}, "top_over_the_deepest_minimum_eV": {"r²SCAN+rVV10": 1.31, "HSE06+rVV10": 1.23, "rev-vdW-DF2": 1.26, "RPBE": 1.22}, "top_over_the_solid_metal_eV": {"r²SCAN+rVV10": 3.43}, "deepest_minimum_over_an_adatom_on_the_perfect_sheet_eV": {"HSE06+rVV10": -0.52, "rev-vdW-DF2": -0.26, "RPBE": -0.23}, "top_over_an_adatom_on_the_perfect_sheet_eV": {"r²SCAN+rVV10": 0.91, "HSE06+rVV10": 0.71, "rev-vdW-DF2": 1.01, "RPBE": 0.99}}, "landing_from_above": {"height_A": 1.95, "nearest_neighbours_A": {"S": [2.4, 2.45, 2.57], "Zr": [2.71, 2.85, 3.25]}, "guest_hirshfeld_moment_muB": 0.64, "guest_bader_charge_e": 0.64, "sheet_bonds_opened": ["S–Zr from 2.64 to 4.30 Å"], "sheet_bonds_made": ["S–Zr from 4.62 to 2.62 Å"], "largest_move_of_a_sheet_atom_A": 1.8, "cell_moment_muB": {"r²SCAN+rVV10": 1.0, "HSE06+rVV10": 1.0, "rev-vdW-DF2": 1.0, "RPBE": 1.0}, "highest_filled_and_lowest_empty_level_from_the_upper_vacuum_eV": {"r²SCAN+rVV10": [-5.02, -4.78], "HSE06+rVV10": [-5.1, -4.63]}}, "deepest_minimum": {"height_A": -1.97, "nearest_neighbours_A": {"S": [2.33, 2.35, 2.36], "Zr": [2.89, 2.92, 2.96]}, "guest_hirshfeld_moment_muB": 0.06, "guest_bader_charge_e": 0.85, "sheet_bonds_opened": ["S–Zr from 2.64 to 4.68 Å"], "sheet_bonds_made": ["S–Zr from 4.62 to 2.65 Å"], "largest_move_of_a_sheet_atom_A": 3.37, "cell_moment_muB": {"r²SCAN+rVV10": 1.0, "HSE06+rVV10": 1.0, "rev-vdW-DF2": 1.0, "RPBE": 1.0}, "highest_filled_and_lowest_empty_level_from_the_upper_vacuum_eV": {"r²SCAN+rVV10": [-5.22, -5.07], "HSE06+rVV10": [-5.27, -4.93]}}, "top_of_the_path": {"height_A": -1.44, "nearest_neighbours_A": {"S": [2.3, 2.36, 2.38], "Zr": [2.85, 3.16, 3.16]}, "guest_hirshfeld_moment_muB": 0.7, "guest_bader_charge_e": 1.0, "sheet_bonds_opened": ["S–Zr from 2.49 to 4.01 Å", "S–Zr from 2.64 to 4.27 Å"], "sheet_bonds_made": ["S–Zr from 4.62 to 2.58 Å", "S–Zr from 4.22 to 2.49 Å"], "largest_move_of_a_sheet_atom_A": 2.66, "cell_moment_muB": {"r²SCAN+rVV10": 1.0, "HSE06+rVV10": 1.0, "rev-vdW-DF2": 1.0, "RPBE": 1.0}, "highest_filled_and_lowest_empty_level_from_the_upper_vacuum_eV": {"r²SCAN+rVV10": [-4.76, -4.54], "HSE06+rVV10": [-4.86, -4.41]}, "energy_of_bending_the_sheet_alone_eV": 1.85}, "lower_minimum_with_an_atom_of_the_sheet_out_of_its_place": {"under_the_deepest_that_counts_eV": 0.31, "height_A": 2.25, "from_the_axis_A": 2.8, "nearest_neighbours_A": {"S": [2.33, 2.34, 2.35], "Zr": [2.91, 2.97, 3.01]}, "sheet_bonds_opened": ["S–Zr from 2.60 to 4.45 Å", "S–Zr from 2.64 to 5.79 Å", "S–Zr from 2.54 to 4.43 Å"], "sheet_bonds_made": ["S–Zr from 4.45 to 2.61 Å", "S–Zr from 4.62 to 2.54 Å", "S–Zr from 6.01 to 2.66 Å"]}, "path": {"about": "From above to below, in r²SCAN+rVV10, without the finer mesh. Energies count from the landing from above, and the images' include the smearing's entropy.", "steps": [{"minimum_eV": 0.0, "height_A": 1.95, "nearest_neighbours_A": {"S": [2.4, 2.45, 2.57], "Zr": [2.71, 2.85, 3.25]}}, {"hop": "climbed", "top_eV": 0.27, "images_height_A": [1.95, 2.11, 2.13, 2.24, 2.25], "images_eV": [0.0, 0.27, -0.11, -0.46, -0.6], "images_cell_moment_muB": [1.0, 1.0, 3.0, 3.0, 3.0]}, {"minimum_eV": -0.6, "height_A": 2.25, "nearest_neighbours_A": {"S": [2.33, 2.34, 2.35], "Zr": [2.91, 2.97, 3.01]}}, {"hop": "climbed", "top_eV": 0.76, "images_height_A": [2.25, 2.12, 1.26, 1.08, 0.95, 0.94, 0.45, -0.08, -0.5], "images_eV": [-0.6, -0.12, 0.04, 0.4, 0.76, 0.61, 0.37, 0.3, 0.26], "images_cell_moment_muB": [3.0, 3.0, 3.0, 1.0, 1.0, 1.0, 1.0, 1.0, 1.0]}, {"minimum_eV": 0.23, "height_A": -0.5, "nearest_neighbours_A": {"S": [2.34, 2.37, 2.41, 2.65], "Zr": [2.85, 2.89, 3.31, 3.63]}}, {"hop": "a copy of another by symmetry", "top_eV": 0.99, "images_height_A": [-0.5, -0.72, -1.44, -1.77, -1.76, -1.86, -1.97], "images_eV": [0.23, 0.34, 0.99, 0.84, 0.49, 0.01, -0.29], "images_cell_moment_muB": [3.0, 3.0, 1.0, 1.0, 1.0, 1.0, 1.0]}, {"minimum_eV": -0.29, "height_A": -1.97, "nearest_neighbours_A": {"S": [2.33, 2.35, 2.36], "Zr": [2.89, 2.92, 2.96]}}, {"hop": "climbed", "top_eV": 0.99, "images_height_A": [-1.97, -1.68, -1.47, -1.16, -1.22, -1.31, -1.62, -1.67, -1.58], "images_eV": [-0.29, 0.17, 0.51, 0.67, 0.77, 0.99, 0.33, 0.26, -0.05], "images_cell_moment_muB": [1.0, 1.0, 1.0, 1.0, 1.0, 1.0, 1.0, 1.0, 1.0]}, {"minimum_eV": -0.06, "height_A": -1.58, "nearest_neighbours_A": {"S": [2.5, 2.52, 2.53, 2.63], "Zr": [2.73, 2.8, 3.31]}}, {"hop": "climbed", "top_eV": 0.31, "images_height_A": [-1.58, -1.76, -1.99, -2.0, -1.95], "images_eV": [-0.05, 0.26, 0.06, 0.32, 0.0], "images_cell_moment_muB": [1.0, 1.0, 1.0, 1.0, 1.0], "its_dips_relaxed": [{"minimum_eV": 0.03, "height_A": -1.98, "nearest_neighbours_A": {"S": [2.39, 2.42, 2.59], "Zr": [2.74, 2.82, 3.28, 3.6]}}]}, {"minimum_eV": 0.0, "height_A": -1.95, "nearest_neighbours_A": {"S": [2.4, 2.45, 2.57], "Zr": [2.71, 2.85, 3.25]}}], "crosses_this_far_from_the_axis_A": 1.5, "higher_paths_tops_eV": [1.16, 1.4, 1.55]}, "structures": {"about": "Cartesian positions in Å, from r²SCAN+rVV10, of the guest and of 24 of the sheet's atoms about its way.", "cell": [[14.714, 0.0, 0.0], [-7.357, 12.742, 0.0], [0.0, 0.0, 17.0]], "empty": ["Zr -1.08 1.88 0.00", "Zr -2.81 4.87 0.00", "S -0.90 3.76 1.49", "S -2.80 2.66 -1.49", "Zr 2.81 -4.87 0.00", "Zr 1.08 -1.88 0.00", "S 2.80 -2.66 1.49", "S 0.90 -3.76 -1.49", "Zr 3.03 1.75 -0.27", "S 4.54 0.57 1.35", "S 2.62 -0.50 -1.39", "Zr 0.93 4.80 -0.05", "S 2.76 3.65 1.35", "S 0.88 2.52 -1.39", "Zr 4.62 -1.59 -0.05", "S 4.58 -3.71 -1.49", "S 4.75 2.74 -1.58", "Zr -4.62 1.59 0.05", "S -2.62 0.50 1.38", "S -4.54 -0.57 -1.35", "Zr -0.93 -4.80 0.05", "Zr -3.03 -1.75 0.27", "S -0.88 -2.52 1.39", "S -2.76 -3.65 -1.35"], "landing_from_above": ["Ta 2.00 -0.38 1.45", "Zr -0.91 1.62 0.38", "Zr -2.77 4.78 0.10", "S -0.84 3.72 1.64", "S -2.72 2.46 -1.12", "Zr 2.75 -4.80 -0.17", "Zr 1.49 -1.68 -0.87", "S 2.62 -2.69 1.20", "S 0.91 -3.98 -1.78", "Zr 2.73 1.52 -0.55", "S 4.28 0.52 1.35", "S 3.18 -0.42 -2.17", "Zr 0.92 4.76 -0.01", "S 2.70 3.51 1.28", "S 0.64 2.59 -1.44", "Zr 4.55 -1.58 -0.18", "S 4.69 -3.82 -1.57", "S 4.78 2.70 -1.58", "Zr -4.68 1.60 0.38", "S -2.88 0.64 1.87", "S -4.54 -0.55 -1.07", "Zr -0.87 -5.09 -0.31", "Zr -3.03 -1.52 0.52", "S -0.40 -0.93 0.70", "S -2.63 -3.43 -1.07"], "deepest_minimum": ["Ta 0.98 0.53 -2.06", "Zr -0.88 1.87 -0.26", "Zr -2.84 4.86 0.12", "S -0.95 3.62 1.48", "S -2.84 2.70 -1.45", "Zr 2.75 -4.76 0.14", "Zr 0.91 -1.71 -0.13", "S 2.67 -2.57 1.51", "S 0.88 -3.77 -1.44", "Zr 2.83 1.66 -0.15", "S 4.45 0.56 1.50", "S 2.92 -0.66 -1.56", "Zr 0.89 4.81 0.09", "S 2.67 3.63 1.48", "S 0.91 2.85 -1.69", "Zr 4.58 -1.59 0.13", "S 4.58 -3.74 -1.32", "S 4.59 2.74 -1.47", "Zr -4.94 1.78 -0.17", "S -1.05 -0.49 -1.43", "S -4.55 -0.46 -1.27", "Zr -0.92 -4.83 0.19", "Zr -2.79 -1.87 -0.11", "S -0.94 -2.51 1.47", "S -2.78 -3.84 -1.43"], "top_of_the_path": ["Ta 1.10 0.19 -1.53", "Zr -1.15 1.62 0.17", "Zr -2.79 4.81 0.19", "S -0.99 3.69 1.65", "S -2.87 2.57 -1.24", "Zr 2.64 -4.86 -0.14", "Zr 2.50 -2.58 -2.14", "S 2.28 -2.32 0.37", "S 0.77 -4.27 -1.99", "Zr 2.96 1.63 0.07", "S 4.53 0.43 1.62", "S 3.40 -0.18 -1.93", "Zr 0.83 4.67 0.12", "S 2.69 3.62 1.61", "S 0.82 2.54 -1.30", "Zr 4.66 -1.52 -0.02", "S 4.62 -3.75 -1.57", "S 4.71 2.71 -1.26", "Zr -4.66 1.62 0.42", "S -2.86 0.53 1.81", "S -4.68 -0.46 -1.21", "Zr -0.92 -5.07 -0.34", "Zr -3.01 -1.47 0.18", "S -0.77 -0.81 -0.62", "S -2.78 -3.60 -1.20"]}, "run_times": ["relaxation with r²SCAN+rVV10 in our DFT code (3 atoms): 7 s on 8 vCPUs (AMD EPYC).", "starting structures, relaxed by the learned potential PET-MAD-S 1.6 (46 atoms): 48 s on 4 vCPUs (AMD EPYC).", "r²SCAN+rVV10 relaxations in our DFT code, with searches for lower electronic states, 39 runs (46 to 47 atoms): 110 to 1,046 s each on 16 vCPUs (AMD EPYC, AMD EPYC 9755, Intel Xeon, Intel Xeon 6975P-C).", "a search for resting places and paths, by the learned potential PET-MAD-S 1.6 (47 atoms): 1,332 s on 8 vCPUs (AMD EPYC).", "r²SCAN+rVV10 climbing elastic band in our DFT code, with a search for lower electronic states at its top, 20 runs (47 atoms): 257 to 3,774 s each on 16 vCPUs (AMD EPYC, AMD EPYC 9755, Intel Xeon, Intel Xeon 6975P-C).", "single points in our DFT code, with searches for lower electronic states, by r²SCAN+rVV10, rev-vdW-DF2, RPBE, 5 runs (1 to 47 atoms): 50 to 594 s each on 16 vCPUs (AMD EPYC, Intel Xeon, Intel Xeon 6975P-C).", "HSE06+rVV10 single point in our DFT code, started from r²SCAN+rVV10's, with searches for lower electronic states, 3 runs (47 atoms): 22 to 51 s each on one H100.", "single points in our DFT code, with searches for lower electronic states, by r²SCAN+rVV10 (46 atoms): 122 s on 16 vCPUs (Intel Xeon).", "HSE06+rVV10 single point in our DFT code, started from r²SCAN+rVV10's, with searches for lower electronic states, 2 runs (1 to 46 atoms): 14 to 54 s each on one H200.", "r²SCAN+rVV10 relaxation of the solid metal in our DFT code (1 atoms): 18 s on 8 vCPUs (AMD EPYC)."]}